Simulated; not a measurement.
{"material": "amorphous Ta₀.₉Sr₀.₁O₂.₃₅ on GaN", "family": "amorphous insulators on GaN and silicon carbide", "design": {"channel": "GaN", "host": "Ta", "guest": "Sr", "share": 0.1, "nitrogen": 0}, "what": "one periodic stack of amorphous Ta₀.₉Sr₀.₁O₂.₃₅ and GaN(0001), with two interfaces", "formula": "Ga120Sr3Ta28H18N120O82", "method": "Quenched from the melt with the learned potential PET-MAD, and partly relaxed in r²SCAN with the channel's inner planes held. The barriers use this stack's line-up, HSE06 edges for the channel, and dielectric-dependent PBE0 edges for the vibrating glass. The channel is two mirrored halves, whose backs are capped with hydrogen and face each other across a gap.", "check_against_measurements": {"summary": "Barriers for holes were compared with 18 photoemission values from three groups, mostly of simple oxides on GaN. A change of insulator within one group's values was 0.63 eV off, against 1.03 eV for predicting no change, but among the metal oxides alone it was hardly better than predicting no change. Barriers for electrons failed the same check (1.6 eV off, no better than no change), and oxynitrides, the interface's own dipole and the other properties are unchecked.", "properties": {"barrier for holes": {"bar": "missed, with an error in a change of 0.63 eV, where 0.5 was allowed and predicting no change gives 1.03", "least_change_taken_as_resolved": "0.65 eV"}}, "failed": {"barrier for electrons": "an error in a change of 1.63 eV, against a bar of 0.50 and 1.60 for predicting no change"}}, "known_limit": "Against 12 measured cases on GaN and SiC, ten of this method's conduction edges were within about 0.8 eV, as often high as low. MgO's was about 3 eV too low, and that of an oxide of Al and Ti 1.5 eV too high. So a change in the barrier for electrons between insulators was no better than predicting none.", "caveats": ["By our own rule, a cell is partly crystallised if its cations' strongest Bragg peak is over half a perfect crystal's. Glassy ones have 0.15 to 0.4 of it, and some lie between.", "The hybrid's gaps of these glasses can miss those of real films by about 2 eV either way. Silica's is 9.9 eV against a measured 8.9 (Afanas'ev and Stesmans, 2000), and MgO's barriers on GaN are 2.3 eV for holes and 0.1 for electrons, against a measured 1.2 and 2.8 (Supardan and colleagues, 2019)."], "against_photoemission": "This very pair wasn't compared. In the check's Ta₂O₅ on GaN, the insulator's conduction edge over the channel's valence edge is 0.78 eV above one group's measured value, and the barrier for holes is 0.44 eV above one group's measured value. This design may miss by another amount.", "quench_ps": 13.8, "partly_crystallised": false, "strongest_bragg_peak_of_the_cations": 0.275, "barriers_ev": {"electrons": 1.629, "holes": 0.95}, "r2scan_gap_at_one_k_point_ev": 2.245, "largest_force_left_ev_angstrom": 0.111, "structure_from_learned_potential": {"lattice_angstrom": [[9.567, 5.524, 0.0], [-9.567, 5.524, 0.0], [0.0, 0.0, 46.898]], "sites_fractional": [["Ga", 0.0042, 0.5068, 0.5947], ["Ga", 0.1672, 0.8363, 0.597], ["Ga", 0.0016, 0.0041, 0.5982], ["Ga", 0.1723, 0.3362, 0.6006], ["Ga", 0.337, 0.6739, 0.598], ["Ga", 0.3337, 0.165, 0.595], ["Ga", 0.5039, 0.5028, 0.5986], ["Ga", 0.6674, 0.8384, 0.5959], ["Ga", 0.5042, 0.0066, 0.5972], ["Ga", 0.668, 0.3334, 0.599], ["Ga", 0.8338, 0.6675, 0.5982], ["Ga", 0.8409, 0.1787, 0.5998], ["N", 0.1718, 0.673, 0.5834], ["N", 0.3353, 0.0002, 0.5832], ["N", 0.1664, 0.1686, 0.5845], ["N", 0.3367, 0.505, 0.586], ["N", 0.5025, 0.8392, 0.5839], ["N", 0.5033, 0.3354, 0.5845], ["N", 0.6672, 0.6691, 0.5844], ["N", 0.8364, 0.0088, 0.5851], ["N", 0.6718, 0.1706, 0.5846], ["N", 0.8303, 0.501, 0.5841], ["N", 0.0, 0.8357, 0.5848], ["N", 0.0097, 0.3398, 0.5846], ["Ga", 0.168, 0.6679, 0.5422], ["Ga", 0.3337, 0.9996, 0.5421], ["Ga", 0.166, 0.1672, 0.5428], ["Ga", 0.3333, 0.5003, 0.5437], ["Ga", 0.5001, 0.8341, 0.5425], ["Ga", 0.5015, 0.3342, 0.5429], ["Ga", 0.6664, 0.6663, 0.5428], ["Ga", 0.8342, 0.0021, 0.5432], ["Ga", 0.6678, 0.1674, 0.5431], ["Ga", 0.8318, 0.4998, 0.5426], ["Ga", 0.9999, 0.8336, 0.543], ["Ga", 0.0016, 0.3333, 0.543], ["N", 0.0, 0.5, 0.5292], ["N", 0.1667, 0.8333, 0.5292], ["N", 0.0, 0.0, 0.5292], ["N", 0.1667, 0.3333, 0.5292], ["N", 0.3333, 0.6667, 0.5292], ["N", 0.3333, 0.1667, 0.5292], ["N", 0.5, 0.5, 0.5292], ["N", 0.6667, 0.8333, 0.5292], ["N", 0.5, 0.0, 0.5292], ["N", 0.6667, 0.3333, 0.5292], ["N", 0.8333, 0.6667, 0.5292], ["N", 0.8333, 0.1667, 0.5292], ["Ga", 0.0, 0.5, 0.4875], ["Ga", 0.1667, 0.8333, 0.4875], ["Ga", 0.0, 0.0, 0.4875], ["Ga", 0.1667, 0.3333, 0.4875], ["Ga", 0.3333, 0.6667, 0.4875], ["Ga", 0.3333, 0.1667, 0.4875], ["Ga", 0.5, 0.5, 0.4875], ["Ga", 0.6667, 0.8333, 0.4875], ["Ga", 0.5, 0.0, 0.4875], ["Ga", 0.6667, 0.3333, 0.4875], ["Ga", 0.8333, 0.6667, 0.4875], ["Ga", 0.8333, 0.1667, 0.4875], ["N", 0.1667, 0.6667, 0.4739], ["N", 0.3333, 1.0, 0.4739], ["N", 0.1667, 0.1667, 0.4739], ["N", 0.3333, 0.5, 0.4739], ["N", 0.5, 0.8333, 0.4739], ["N", 0.5, 0.3333, 0.4739], ["N", 0.6667, 0.6667, 0.4739], ["N", 0.8333, 1.0, 0.4739], ["N", 0.6667, 0.1667, 0.4739], ["N", 0.8333, 0.5, 0.4739], ["N", 0.0, 0.8333, 0.4739], ["N", 1.0, 0.3333, 0.4739], ["Ga", 0.1667, 0.6667, 0.4321], ["Ga", 0.3333, 1.0, 0.4321], ["Ga", 0.1667, 0.1667, 0.4321], ["Ga", 0.3333, 0.5, 0.4321], ["Ga", 0.5, 0.8333, 0.4321], ["Ga", 0.5, 0.3333, 0.4321], ["Ga", 0.6667, 0.6667, 0.4321], ["Ga", 0.8333, 1.0, 0.4321], ["Ga", 0.6667, 0.1667, 0.4321], ["Ga", 0.8333, 0.5, 0.4321], ["Ga", 0.0, 0.8333, 0.4321], ["Ga", 1.0, 0.3333, 0.4321], ["N", 0.0, 0.5, 0.4185], ["N", 0.1667, 0.8333, 0.4185], ["N", 0.0, 0.0, 0.4185], ["N", 0.1667, 0.3333, 0.4185], ["N", 0.3333, 0.6667, 0.4185], ["N", 0.3333, 0.1667, 0.4185], ["N", 0.5, 0.5, 0.4185], ["N", 0.6667, 0.8333, 0.4185], ["N", 0.5, 0.0, 0.4185], ["N", 0.6667, 0.3333, 0.4185], ["N", 0.8333, 0.6667, 0.4185], ["N", 0.8333, 0.1667, 0.4185], ["Ga", 0.0, 0.5, 0.3768], ["Ga", 0.1667, 0.8333, 0.3768], ["Ga", 0.0, 0.0, 0.3768], ["Ga", 0.1667, 0.3333, 0.3768], ["Ga", 0.3333, 0.6667, 0.3768], ["Ga", 0.3333, 0.1667, 0.3768], ["Ga", 0.5, 0.5, 0.3768], ["Ga", 0.6667, 0.8333, 0.3768], ["Ga", 0.5, 0.0, 0.3768], ["Ga", 0.6667, 0.3333, 0.3768], ["Ga", 0.8333, 0.6667, 0.3768], ["Ga", 0.8333, 0.1667, 0.3768], ["N", 0.1667, 0.6667, 0.3631], ["N", 0.3333, 1.0, 0.3631], ["N", 0.1667, 0.1667, 0.3631], ["N", 0.3333, 0.5, 0.3631], ["N", 0.5, 0.8333, 0.3631], ["N", 0.5, 0.3333, 0.3631], ["N", 0.6667, 0.6667, 0.3631], ["N", 0.8333, 1.0, 0.3631], ["N", 0.6667, 0.1667, 0.3631], ["N", 0.8333, 0.5, 0.3631], ["N", 0.0, 0.8333, 0.3631], ["N", 1.0, 0.3333, 0.3631], ["H", 0.3333, 1.0, 0.3414], ["H", 0.1667, 0.1667, 0.3414], ["H", 0.3333, 0.5, 0.3414], ["H", 0.5, 0.8333, 0.3414], ["H", 0.6667, 0.6667, 0.3414], ["H", 0.6667, 0.1667, 0.3414], ["H", 0.8333, 0.5, 0.3414], ["H", 0.0, 0.8333, 0.3414], ["H", 1.0, 0.3333, 0.3414], ["Ga", 0.9917, 0.4967, 0.0025], ["Ga", 0.1664, 0.8287, 0.9995], ["Ga", 0.0005, 0.9969, 0.0001], ["Ga", 0.1654, 0.3312, 0.9996], ["Ga", 0.3286, 0.6637, 0.9998], ["Ga", 0.3284, 0.1621, 0.9981], ["Ga", 0.4941, 0.4991, 0.9995], ["Ga", 0.6645, 0.8295, 0.0011], ["Ga", 0.4949, 0.9953, 0.9993], ["Ga", 0.6598, 0.3269, 0.0016], ["Ga", 0.8245, 0.6577, 0.0009], ["Ga", 0.8256, 0.1572, 0.0001], ["N", 0.1624, 0.6625, 0.0142], ["N", 0.3301, 0.9978, 0.0137], ["N", 0.1654, 0.165, 0.0136], ["N", 0.3293, 0.4993, 0.0138], ["N", 0.4974, 0.8305, 0.0134], ["N", 0.4921, 0.3311, 0.013], ["N", 0.6611, 0.6624, 0.0143], ["N", 0.8338, 0.9948, 0.014], ["N", 0.6617, 0.1601, 0.0142], ["N", 0.8225, 0.4931, 0.0157], ["N", 0.996, 0.8254, 0.0126], ["N", 0.9945, 0.3276, 0.0122], ["Ga", 0.1669, 0.667, 0.0555], ["Ga", 0.3333, 0.0003, 0.055], ["Ga", 0.1674, 0.1667, 0.055], ["Ga", 0.3332, 0.5003, 0.0552], ["Ga", 0.4996, 0.8333, 0.0551], ["Ga", 0.4984, 0.333, 0.0548], ["Ga", 0.6658, 0.6658, 0.0555], ["Ga", 0.8338, 0.9993, 0.0554], ["Ga", 0.6659, 0.1655, 0.0554], ["Ga", 0.8315, 0.4992, 0.0563], ["Ga", 0.9998, 0.8322, 0.0548], ["Ga", 0.9995, 0.3321, 0.0549], ["N", 0.0, 0.5, 0.069], ["N", 0.1667, 0.8333, 0.069], ["N", 0.0, 0.0, 0.069], ["N", 0.1667, 0.3333, 0.069], ["N", 0.3333, 0.6667, 0.069], ["N", 0.3333, 0.1667, 0.069], ["N", 0.5, 0.5, 0.069], ["N", 0.6667, 0.8333, 0.069], ["N", 0.5, 0.0, 0.069], ["N", 0.6667, 0.3333, 0.069], ["N", 0.8333, 0.6667, 0.069], ["N", 0.8333, 0.1667, 0.069], ["Ga", 0.0, 0.5, 0.1108], ["Ga", 0.1667, 0.8333, 0.1108], ["Ga", 0.0, 0.0, 0.1108], ["Ga", 0.1667, 0.3333, 0.1108], ["Ga", 0.3333, 0.6667, 0.1108], ["Ga", 0.3333, 0.1667, 0.1108], ["Ga", 0.5, 0.5, 0.1108], ["Ga", 0.6667, 0.8333, 0.1108], ["Ga", 0.5, 0.0, 0.1108], ["Ga", 0.6667, 0.3333, 0.1108], ["Ga", 0.8333, 0.6667, 0.1108], ["Ga", 0.8333, 0.1667, 0.1108], ["N", 0.1667, 0.6667, 0.1244], ["N", 0.3333, 1.0, 0.1244], ["N", 0.1667, 0.1667, 0.1244], ["N", 0.3333, 0.5, 0.1244], ["N", 0.5, 0.8333, 0.1244], ["N", 0.5, 0.3333, 0.1244], ["N", 0.6667, 0.6667, 0.1244], ["N", 0.8333, 1.0, 0.1244], ["N", 0.6667, 0.1667, 0.1244], ["N", 0.8333, 0.5, 0.1244], ["N", 0.0, 0.8333, 0.1244], ["N", 1.0, 0.3333, 0.1244], ["Ga", 0.1667, 0.6667, 0.1661], ["Ga", 0.3333, 1.0, 0.1661], ["Ga", 0.1667, 0.1667, 0.1661], ["Ga", 0.3333, 0.5, 0.1661], ["Ga", 0.5, 0.8333, 0.1661], ["Ga", 0.5, 0.3333, 0.1661], ["Ga", 0.6667, 0.6667, 0.1661], ["Ga", 0.8333, 1.0, 0.1661], ["Ga", 0.6667, 0.1667, 0.1661], ["Ga", 0.8333, 0.5, 0.1661], ["Ga", 0.0, 0.8333, 0.1661], ["Ga", 1.0, 0.3333, 0.1661], ["N", 0.0, 0.5, 0.1798], ["N", 0.1667, 0.8333, 0.1798], ["N", 0.0, 0.0, 0.1798], ["N", 0.1667, 0.3333, 0.1798], ["N", 0.3333, 0.6667, 0.1798], ["N", 0.3333, 0.1667, 0.1798], ["N", 0.5, 0.5, 0.1798], ["N", 0.6667, 0.8333, 0.1798], ["N", 0.5, 0.0, 0.1798], ["N", 0.6667, 0.3333, 0.1798], ["N", 0.8333, 0.6667, 0.1798], ["N", 0.8333, 0.1667, 0.1798], ["Ga", 0.0, 0.5, 0.2215], ["Ga", 0.1667, 0.8333, 0.2215], ["Ga", 0.0, 0.0, 0.2215], ["Ga", 0.1667, 0.3333, 0.2215], ["Ga", 0.3333, 0.6667, 0.2215], ["Ga", 0.3333, 0.1667, 0.2215], ["Ga", 0.5, 0.5, 0.2215], ["Ga", 0.6667, 0.8333, 0.2215], ["Ga", 0.5, 0.0, 0.2215], ["Ga", 0.6667, 0.3333, 0.2215], ["Ga", 0.8333, 0.6667, 0.2215], ["Ga", 0.8333, 0.1667, 0.2215], ["N", 0.1667, 0.6667, 0.2352], ["N", 0.3333, 1.0, 0.2352], ["N", 0.1667, 0.1667, 0.2352], ["N", 0.3333, 0.5, 0.2352], ["N", 0.5, 0.8333, 0.2352], ["N", 0.5, 0.3333, 0.2352], ["N", 0.6667, 0.6667, 0.2352], ["N", 0.8333, 1.0, 0.2352], ["N", 0.6667, 0.1667, 0.2352], ["N", 0.8333, 0.5, 0.2352], ["N", 0.0, 0.8333, 0.2352], ["N", 1.0, 0.3333, 0.2352], ["H", 0.3333, 1.0, 0.2569], ["H", 0.1667, 0.1667, 0.2569], ["H", 0.3333, 0.5, 0.2569], ["H", 0.5, 0.8333, 0.2569], ["H", 0.6667, 0.6667, 0.2569], ["H", 0.6667, 0.1667, 0.2569], ["H", 0.8333, 0.5, 0.2569], ["H", 0.0, 0.8333, 0.2569], ["H", 1.0, 0.3333, 0.2569], ["O", 0.0868, 0.6184, 0.9198], ["Ta", 0.8426, 0.1031, 0.7865], ["Ta", 0.1099, 0.3106, 0.6988], ["O", 0.844, 0.0937, 0.9049], ["O", 0.7606, 0.8423, 0.9137], ["O", 0.7078, 0.4166, 0.7974], ["Ta", 0.5904, 0.4604, 0.8788], ["O", 0.2713, 0.2926, 0.6929], ["O", 0.6865, 0.0563, 0.6801], ["O", 0.1283, 0.6158, 0.7957], ["O", 0.2562, 0.2605, 0.9071], ["O", 0.8785, 0.5471, 0.6825], ["O", 0.7801, 0.6287, 0.9615], ["Sr", 0.411, 0.2312, 0.7347], ["O", 0.7138, 0.9087, 0.859], ["O", 0.6353, 0.1146, 0.9168], ["O", 0.3324, 0.1605, 0.6341], ["O", 0.1992, 0.3472, 0.9613], ["Ta", 0.9076, 0.5774, 0.933], ["O", 0.1977, 0.8451, 0.9602], ["O", 0.5143, 0.4784, 0.7624], ["Ta", 0.744, 0.9932, 0.7097], ["O", 0.3244, 0.8214, 0.8273], ["Ta", 0.6879, 0.7703, 0.8292], ["O", 0.7864, 0.1, 0.9628], ["O", 0.9526, 0.1396, 0.7033], ["O", 0.7906, 0.0728, 0.7477], ["O", 0.3254, 0.9899, 0.9169], ["O", 0.1665, 0.4062, 0.7317], ["Ta", 0.889, 0.9563, 0.8775], ["O", 0.2446, 0.2178, 0.7669], ["O", 0.501, 0.157, 0.8247], ["Ta", 0.6894, 0.5382, 0.7716], ["O", 0.0485, 0.6416, 0.8596], ["O", 0.5072, 0.5453, 0.9091], ["O", 0.4985, 0.7043, 0.8181], ["O", 0.9739, 0.9885, 0.638], ["O", 0.017, 0.1281, 0.8611], ["O", 0.5539, 0.8796, 0.7229], ["Sr", 0.0934, 0.8209, 0.8268], ["O", 0.4951, 0.0201, 0.6371], ["O", 0.2719, 0.683, 0.7459], ["Sr", 0.4421, 0.9912, 0.8661], ["O", 0.8941, 0.8399, 0.849], ["O", 0.4848, 0.2593, 0.6811], ["O", 0.9921, 0.5424, 0.6322], ["O", 0.668, 0.8158, 0.9613], ["O", 0.6214, 0.2862, 0.9637], ["O", 0.7849, 0.8573, 0.6936], ["Ta", 0.6938, 0.9743, 0.9331], ["O", 0.0174, 0.3132, 0.7782], ["Ta", 0.6789, 0.2833, 0.8264], ["Ta", 0.3254, 0.8502, 0.6565], ["Ta", 0.8249, 0.4828, 0.7203], ["O", 0.8217, 0.6893, 0.6374], ["O", 0.7469, 0.2958, 0.6922], ["O", 0.4809, 0.9816, 0.9595], ["O", 0.2454, 0.551, 0.8506], ["O", 0.4172, 0.3381, 0.8643], ["O", 0.511, 0.8437, 0.9208], ["O", 0.2458, 0.752, 0.6909], ["O", 0.7451, 0.6879, 0.7987], ["O", 0.7042, 0.4153, 0.857], ["Ta", 0.8941, 0.4037, 0.6583], ["O", 0.2679, 0.4921, 0.7883], ["O", 0.7451, 0.5812, 0.9099], ["O", 0.4314, 0.9971, 0.6876], ["Ta", 0.3607, 0.3113, 0.6555], ["Ta", 0.8195, 0.839, 0.654], ["O", 0.186, 0.8554, 0.6365], ["Ta", 0.3072, 0.6532, 0.8179], ["Ta", 0.2178, 0.1858, 0.8668], ["O", 0.2993, 0.764, 0.8927], ["O", 0.3166, 0.6784, 0.9608], ["Ta", 0.4998, 0.1645, 0.9366], ["O", 0.7325, 0.9274, 0.8015], ["O", 0.0684, 0.0035, 0.8998], ["Ta", 0.3157, 0.4198, 0.9295], ["O", 0.3478, 0.9771, 0.7425], ["O", 0.9928, 0.7808, 0.9279], ["O", 0.675, 0.8399, 0.6356], ["O", 0.8203, 0.3947, 0.9154], ["O", 0.5309, 0.292, 0.9082], ["O", 0.3503, 0.7202, 0.6364], ["O", 0.4978, 0.4724, 0.638], ["Ta", 0.5854, 0.1703, 0.6696], ["O", 0.2394, 0.0403, 0.8564], ["O", 0.873, 0.2462, 0.6369], ["Ta", 0.3667, 0.8481, 0.7236], ["Ta", 0.1728, 0.2794, 0.7929], ["O", 0.627, 0.6168, 0.8555], ["Ta", 0.8187, 0.2504, 0.8935], ["Ta", 0.3261, 0.8067, 0.9338], ["O", 0.2414, 0.5041, 0.91], ["Ta", 0.1277, 0.5123, 0.7635], ["O", 0.0031, 0.0972, 0.7976], ["O", 0.9496, 0.5218, 0.9665], ["O", 0.0519, 0.4183, 0.6787], ["O", 0.6619, 0.3684, 0.7404], ["O", 0.2304, 0.2698, 0.8295], ["O", 0.6808, 0.3142, 0.639], ["Ta", 0.1407, 0.581, 0.8817], ["O", 0.7122, 0.1883, 0.8609], ["O", 0.3295, 0.1407, 0.9581], ["O", 0.7734, 0.2031, 0.8059], ["O", 0.9969, 0.3766, 0.8808], ["Ta", 0.136, 0.963, 0.9345], ["O", 0.0413, 0.0044, 0.9619], ["O", 0.8232, 0.6321, 0.74], ["Ta", 0.6599, 0.661, 0.9353], ["O", 0.9701, 0.4834, 0.7406], ["O", 0.4919, 0.5244, 0.9597], ["O", 0.2071, 0.3236, 0.6393]]}, "structure_after_r2scan": {"lattice_angstrom": [[9.567, 5.524, 0.0], [-9.567, 5.524, 0.0], [0.0, 0.0, 46.898]], "sites_fractional": [["Ga", 0.0054, 0.5055, 0.5951], ["Ga", 0.1687, 0.8356, 0.5975], ["Ga", 0.0022, 0.0029, 0.5984], ["Ga", 0.1736, 0.3349, 0.6004], ["Ga", 0.338, 0.6723, 0.598], ["Ga", 0.3344, 0.1644, 0.5953], ["Ga", 0.5049, 0.5014, 0.5989], ["Ga", 0.6684, 0.8371, 0.5963], ["Ga", 0.5053, 0.0057, 0.5973], ["Ga", 0.6692, 0.3324, 0.5994], ["Ga", 0.8349, 0.6669, 0.5984], ["Ga", 0.8415, 0.1771, 0.6001], ["N", 0.1727, 0.6722, 0.5835], ["N", 0.3364, 0.9997, 0.5834], ["N", 0.167, 0.1673, 0.5844], ["N", 0.3381, 0.5041, 0.5859], ["N", 0.5038, 0.8384, 0.584], ["N", 0.5045, 0.3345, 0.5846], ["N", 0.6681, 0.668, 0.5845], ["N", 0.8372, 0.0076, 0.5852], ["N", 0.6727, 0.1699, 0.5846], ["N", 0.8319, 0.5003, 0.5844], ["N", 0.0016, 0.835, 0.5849], ["N", 0.0104, 0.3387, 0.5848], ["Ga", 0.1681, 0.6679, 0.5424], ["Ga", 0.3338, 0.9996, 0.5423], ["Ga", 0.166, 0.1669, 0.5429], ["Ga", 0.3336, 0.5002, 0.5437], ["Ga", 0.5003, 0.8341, 0.5426], ["Ga", 0.5016, 0.3341, 0.543], ["Ga", 0.6665, 0.6662, 0.5429], ["Ga", 0.8342, 0.002, 0.5433], ["Ga", 0.6679, 0.1673, 0.5431], ["Ga", 0.832, 0.4998, 0.5429], ["Ga", 0.0001, 0.8336, 0.5431], ["Ga", 0.0017, 0.3332, 0.5432], ["N", 0.0, 0.5, 0.5292], ["N", 0.1667, 0.8333, 0.5292], ["N", 0.0, 0.0, 0.5292], ["N", 0.1667, 0.3333, 0.5292], ["N", 0.3333, 0.6667, 0.5292], ["N", 0.3333, 0.1667, 0.5292], ["N", 0.5, 0.5, 0.5292], ["N", 0.6667, 0.8333, 0.5292], ["N", 0.5, 0.0, 0.5292], ["N", 0.6667, 0.3333, 0.5292], ["N", 0.8333, 0.6667, 0.5292], ["N", 0.8333, 0.1667, 0.5292], ["Ga", 0.0, 0.5, 0.4875], ["Ga", 0.1667, 0.8333, 0.4875], ["Ga", 0.0, 0.0, 0.4875], ["Ga", 0.1667, 0.3333, 0.4875], ["Ga", 0.3333, 0.6667, 0.4875], ["Ga", 0.3333, 0.1667, 0.4875], ["Ga", 0.5, 0.5, 0.4875], ["Ga", 0.6667, 0.8333, 0.4875], ["Ga", 0.5, 0.0, 0.4875], ["Ga", 0.6667, 0.3333, 0.4875], ["Ga", 0.8333, 0.6667, 0.4875], ["Ga", 0.8333, 0.1667, 0.4875], ["N", 0.1667, 0.6667, 0.4739], ["N", 0.3333, 1.0, 0.4739], ["N", 0.1667, 0.1667, 0.4739], ["N", 0.3333, 0.5, 0.4739], ["N", 0.5, 0.8333, 0.4739], ["N", 0.5, 0.3333, 0.4739], ["N", 0.6667, 0.6667, 0.4739], ["N", 0.8333, 1.0, 0.4739], ["N", 0.6667, 0.1667, 0.4739], ["N", 0.8333, 0.5, 0.4739], ["N", 0.0, 0.8333, 0.4739], ["N", 1.0, 0.3333, 0.4739], ["Ga", 0.1667, 0.6667, 0.4321], ["Ga", 0.3333, 1.0, 0.4321], ["Ga", 0.1667, 0.1667, 0.4321], ["Ga", 0.3333, 0.5, 0.4321], ["Ga", 0.5, 0.8333, 0.4321], ["Ga", 0.5, 0.3333, 0.4321], ["Ga", 0.6667, 0.6667, 0.4321], ["Ga", 0.8333, 1.0, 0.4321], ["Ga", 0.6667, 0.1667, 0.4321], ["Ga", 0.8333, 0.5, 0.4321], ["Ga", 0.0, 0.8333, 0.4321], ["Ga", 1.0, 0.3333, 0.4321], ["N", 0.0, 0.5, 0.4185], ["N", 0.1667, 0.8333, 0.4185], ["N", 0.0, 0.0, 0.4185], ["N", 0.1667, 0.3333, 0.4185], ["N", 0.3333, 0.6667, 0.4185], ["N", 0.3333, 0.1667, 0.4185], ["N", 0.5, 0.5, 0.4185], ["N", 0.6667, 0.8333, 0.4185], ["N", 0.5, 0.0, 0.4185], ["N", 0.6667, 0.3333, 0.4185], ["N", 0.8333, 0.6667, 0.4185], ["N", 0.8333, 0.1667, 0.4185], ["Ga", 0.0, 0.5, 0.3768], ["Ga", 0.1667, 0.8333, 0.3768], ["Ga", 0.0, 0.0, 0.3768], ["Ga", 0.1667, 0.3333, 0.3768], ["Ga", 0.3333, 0.6667, 0.3768], ["Ga", 0.3333, 0.1667, 0.3768], ["Ga", 0.5, 0.5, 0.3768], ["Ga", 0.6667, 0.8333, 0.3768], ["Ga", 0.5, 0.0, 0.3768], ["Ga", 0.6667, 0.3333, 0.3768], ["Ga", 0.8333, 0.6667, 0.3768], ["Ga", 0.8333, 0.1667, 0.3768], ["N", 0.1667, 0.6667, 0.3631], ["N", 0.3333, 1.0, 0.3631], ["N", 0.1667, 0.1667, 0.3631], ["N", 0.3333, 0.5, 0.3631], ["N", 0.5, 0.8333, 0.3631], ["N", 0.5, 0.3333, 0.3631], ["N", 0.6667, 0.6667, 0.3631], ["N", 0.8333, 1.0, 0.3631], ["N", 0.6667, 0.1667, 0.3631], ["N", 0.8333, 0.5, 0.3631], ["N", 0.0, 0.8333, 0.3631], ["N", 1.0, 0.3333, 0.3631], ["H", 0.3333, 1.0, 0.3414], ["H", 0.1667, 0.1667, 0.3414], ["H", 0.3333, 0.5, 0.3414], ["H", 0.5, 0.8333, 0.3414], ["H", 0.6667, 0.6667, 0.3414], ["H", 0.6667, 0.1667, 0.3414], ["H", 0.8333, 0.5, 0.3414], ["H", 0.0, 0.8333, 0.3414], ["H", 1.0, 0.3333, 0.3414], ["Ga", 0.9925, 0.4991, 0.0021], ["Ga", 0.1674, 0.831, 0.9994], ["Ga", 0.0016, 0.9981, 0.0], ["Ga", 0.1666, 0.3332, 1.0], ["Ga", 0.3302, 0.666, 0.9997], ["Ga", 0.3295, 0.1635, 0.9984], ["Ga", 0.4954, 0.5001, 0.9999], ["Ga", 0.6644, 0.8306, 0.001], ["Ga", 0.4959, 0.9967, 0.9993], ["Ga", 0.6605, 0.3282, 0.0018], ["Ga", 0.8268, 0.66, 0.0008], ["Ga", 0.8265, 0.1587, 0.0], ["N", 0.1635, 0.6643, 0.014], ["N", 0.3313, 0.9992, 0.0137], ["N", 0.166, 0.1661, 0.0136], ["N", 0.331, 0.5016, 0.0139], ["N", 0.4982, 0.8321, 0.0136], ["N", 0.493, 0.3321, 0.0132], ["N", 0.6629, 0.6641, 0.0142], ["N", 0.8343, 0.9956, 0.0138], ["N", 0.6628, 0.1615, 0.0142], ["N", 0.8234, 0.4948, 0.0156], ["N", 0.9976, 0.8274, 0.0127], ["N", 0.9953, 0.3298, 0.0121], ["Ga", 0.167, 0.6672, 0.0554], ["Ga", 0.3334, 0.0004, 0.055], ["Ga", 0.1673, 0.1668, 0.055], ["Ga", 0.3334, 0.5007, 0.0552], ["Ga", 0.4996, 0.8335, 0.0551], ["Ga", 0.4983, 0.3331, 0.0549], ["Ga", 0.666, 0.6661, 0.0555], ["Ga", 0.8338, 0.9993, 0.0553], ["Ga", 0.6659, 0.1655, 0.0554], ["Ga", 0.8316, 0.4995, 0.0563], ["Ga", 0.0, 0.8325, 0.0548], ["Ga", 0.9994, 0.3325, 0.0548], ["N", 0.0, 0.5, 0.069], ["N", 0.1667, 0.8333, 0.069], ["N", 0.0, 0.0, 0.069], ["N", 0.1667, 0.3333, 0.069], ["N", 0.3333, 0.6667, 0.069], ["N", 0.3333, 0.1667, 0.069], ["N", 0.5, 0.5, 0.069], ["N", 0.6667, 0.8333, 0.069], ["N", 0.5, 0.0, 0.069], ["N", 0.6667, 0.3333, 0.069], ["N", 0.8333, 0.6667, 0.069], ["N", 0.8333, 0.1667, 0.069], ["Ga", 0.0, 0.5, 0.1108], ["Ga", 0.1667, 0.8333, 0.1108], ["Ga", 0.0, 0.0, 0.1108], ["Ga", 0.1667, 0.3333, 0.1108], ["Ga", 0.3333, 0.6667, 0.1108], ["Ga", 0.3333, 0.1667, 0.1108], ["Ga", 0.5, 0.5, 0.1108], ["Ga", 0.6667, 0.8333, 0.1108], ["Ga", 0.5, 0.0, 0.1108], ["Ga", 0.6667, 0.3333, 0.1108], ["Ga", 0.8333, 0.6667, 0.1108], ["Ga", 0.8333, 0.1667, 0.1108], ["N", 0.1667, 0.6667, 0.1244], ["N", 0.3333, 1.0, 0.1244], ["N", 0.1667, 0.1667, 0.1244], ["N", 0.3333, 0.5, 0.1244], ["N", 0.5, 0.8333, 0.1244], ["N", 0.5, 0.3333, 0.1244], ["N", 0.6667, 0.6667, 0.1244], ["N", 0.8333, 1.0, 0.1244], ["N", 0.6667, 0.1667, 0.1244], ["N", 0.8333, 0.5, 0.1244], ["N", 0.0, 0.8333, 0.1244], ["N", 1.0, 0.3333, 0.1244], ["Ga", 0.1667, 0.6667, 0.1661], ["Ga", 0.3333, 1.0, 0.1661], ["Ga", 0.1667, 0.1667, 0.1661], ["Ga", 0.3333, 0.5, 0.1661], ["Ga", 0.5, 0.8333, 0.1661], ["Ga", 0.5, 0.3333, 0.1661], ["Ga", 0.6667, 0.6667, 0.1661], ["Ga", 0.8333, 1.0, 0.1661], ["Ga", 0.6667, 0.1667, 0.1661], ["Ga", 0.8333, 0.5, 0.1661], ["Ga", 0.0, 0.8333, 0.1661], ["Ga", 1.0, 0.3333, 0.1661], ["N", 0.0, 0.5, 0.1798], ["N", 0.1667, 0.8333, 0.1798], ["N", 0.0, 0.0, 0.1798], ["N", 0.1667, 0.3333, 0.1798], ["N", 0.3333, 0.6667, 0.1798], ["N", 0.3333, 0.1667, 0.1798], ["N", 0.5, 0.5, 0.1798], ["N", 0.6667, 0.8333, 0.1798], ["N", 0.5, 0.0, 0.1798], ["N", 0.6667, 0.3333, 0.1798], ["N", 0.8333, 0.6667, 0.1798], ["N", 0.8333, 0.1667, 0.1798], ["Ga", 0.0, 0.5, 0.2215], ["Ga", 0.1667, 0.8333, 0.2215], ["Ga", 0.0, 0.0, 0.2215], ["Ga", 0.1667, 0.3333, 0.2215], ["Ga", 0.3333, 0.6667, 0.2215], ["Ga", 0.3333, 0.1667, 0.2215], ["Ga", 0.5, 0.5, 0.2215], ["Ga", 0.6667, 0.8333, 0.2215], ["Ga", 0.5, 0.0, 0.2215], ["Ga", 0.6667, 0.3333, 0.2215], ["Ga", 0.8333, 0.6667, 0.2215], ["Ga", 0.8333, 0.1667, 0.2215], ["N", 0.1667, 0.6667, 0.2352], ["N", 0.3333, 1.0, 0.2352], ["N", 0.1667, 0.1667, 0.2352], ["N", 0.3333, 0.5, 0.2352], ["N", 0.5, 0.8333, 0.2352], ["N", 0.5, 0.3333, 0.2352], ["N", 0.6667, 0.6667, 0.2352], ["N", 0.8333, 1.0, 0.2352], ["N", 0.6667, 0.1667, 0.2352], ["N", 0.8333, 0.5, 0.2352], ["N", 0.0, 0.8333, 0.2352], ["N", 1.0, 0.3333, 0.2352], ["H", 0.3333, 1.0, 0.2569], ["H", 0.1667, 0.1667, 0.2569], ["H", 0.3333, 0.5, 0.2569], ["H", 0.5, 0.8333, 0.2569], ["H", 0.6667, 0.6667, 0.2569], ["H", 0.6667, 0.1667, 0.2569], ["H", 0.8333, 0.5, 0.2569], ["H", 0.0, 0.8333, 0.2569], ["H", 1.0, 0.3333, 0.2569], ["O", 0.0985, 0.6241, 0.9215], ["Ta", 0.8409, 0.1062, 0.7866], ["Ta", 0.1107, 0.3042, 0.7004], ["O", 0.8406, 0.0931, 0.9048], ["O", 0.7594, 0.8456, 0.9143], ["O", 0.6942, 0.4168, 0.7973], ["Ta", 0.5872, 0.4613, 0.8791], ["O", 0.2752, 0.2937, 0.6932], ["O", 0.6924, 0.0547, 0.6812], ["O", 0.1241, 0.6126, 0.7965], ["O", 0.2548, 0.2545, 0.9088], ["O", 0.8808, 0.5431, 0.6827], ["O", 0.79, 0.642, 0.9611], ["Sr", 0.4115, 0.2271, 0.7356], ["O", 0.7078, 0.9071, 0.8595], ["O", 0.6401, 0.1238, 0.9171], ["O", 0.3324, 0.1582, 0.6343], ["O", 0.2014, 0.3491, 0.9619], ["Ta", 0.9131, 0.5853, 0.9326], ["O", 0.1982, 0.8494, 0.9601], ["O", 0.512, 0.4855, 0.7599], ["Ta", 0.7467, 0.9871, 0.7104], ["O", 0.3194, 0.8193, 0.828], ["Ta", 0.686, 0.7716, 0.8296], ["O", 0.7897, 0.1027, 0.9627], ["O", 0.9578, 0.1299, 0.705], ["O", 0.7867, 0.0713, 0.7479], ["O", 0.3292, 0.9928, 0.9171], ["O", 0.1641, 0.398, 0.7334], ["Ta", 0.8842, 0.9573, 0.8779], ["O", 0.2541, 0.2178, 0.7694], ["O", 0.4983, 0.1545, 0.8253], ["Ta", 0.6842, 0.541, 0.7707], ["O", 0.0383, 0.6312, 0.862], ["O", 0.5076, 0.5488, 0.9094], ["O", 0.4971, 0.7066, 0.818], ["O", 0.9751, 0.9855, 0.638], ["O", 0.0127, 0.1274, 0.8611], ["O", 0.5551, 0.8687, 0.7228], ["Sr", 0.0861, 0.8132, 0.8292], ["O", 0.4976, 0.0163, 0.6372], ["O", 0.2733, 0.68, 0.747], ["Sr", 0.4461, 0.9901, 0.8662], ["O", 0.8881, 0.8397, 0.849], ["O", 0.4851, 0.254, 0.681], ["O", 0.9977, 0.5363, 0.6329], ["O", 0.6589, 0.8149, 0.9612], ["O", 0.6255, 0.2916, 0.9638], ["O", 0.7858, 0.8506, 0.694], ["Ta", 0.6907, 0.9766, 0.9335], ["O", 0.0154, 0.3138, 0.7797], ["Ta", 0.6746, 0.2852, 0.8261], ["Ta", 0.3291, 0.8457, 0.6566], ["Ta", 0.8255, 0.4827, 0.7207], ["O", 0.8228, 0.6854, 0.6376], ["O", 0.746, 0.2932, 0.6927], ["O", 0.4859, 0.9863, 0.9596], ["O", 0.2469, 0.5527, 0.8514], ["O", 0.4118, 0.338, 0.8657], ["O", 0.5091, 0.8519, 0.9197], ["O", 0.2509, 0.7479, 0.6911], ["O", 0.7407, 0.6906, 0.7978], ["O", 0.7, 0.4166, 0.8569], ["Ta", 0.8953, 0.399, 0.6589], ["O", 0.266, 0.4899, 0.7894], ["O", 0.7456, 0.5846, 0.91], ["O", 0.4368, 0.9926, 0.6877], ["Ta", 0.363, 0.3099, 0.6558], ["Ta", 0.8218, 0.8355, 0.6543], ["O", 0.1892, 0.8515, 0.6369], ["Ta", 0.3058, 0.6527, 0.8185], ["Ta", 0.2129, 0.182, 0.8682], ["O", 0.2991, 0.7637, 0.8919], ["O", 0.323, 0.6837, 0.9607], ["Ta", 0.5036, 0.169, 0.937], ["O", 0.7318, 0.9338, 0.8029], ["O", 0.0663, 0.0074, 0.8994], ["Ta", 0.3185, 0.4186, 0.9303], ["O", 0.3556, 0.9751, 0.7426], ["O", 0.0029, 0.7867, 0.9251], ["O", 0.6777, 0.837, 0.6358], ["O", 0.8305, 0.4052, 0.9143], ["O", 0.5337, 0.2985, 0.909], ["O", 0.3537, 0.7156, 0.6365], ["O", 0.5007, 0.4707, 0.6382], ["Ta", 0.5873, 0.1663, 0.67], ["O", 0.2384, 0.0403, 0.8571], ["O", 0.8703, 0.2394, 0.6373], ["Ta", 0.3705, 0.8425, 0.7241], ["Ta", 0.1725, 0.2764, 0.794], ["O", 0.6234, 0.6174, 0.8555], ["Ta", 0.8218, 0.254, 0.8933], ["Ta", 0.3219, 0.8055, 0.9333], ["O", 0.2443, 0.5031, 0.9108], ["Ta", 0.1256, 0.5093, 0.7647], ["O", 0.0018, 0.096, 0.7966], ["O", 0.9507, 0.5279, 0.9663], ["O", 0.0478, 0.4072, 0.6799], ["O", 0.6624, 0.3686, 0.7407], ["O", 0.226, 0.2691, 0.8307], ["O", 0.6825, 0.3121, 0.6392], ["Ta", 0.1405, 0.578, 0.8828], ["O", 0.718, 0.1956, 0.8604], ["O", 0.3323, 0.1443, 0.9584], ["O", 0.7699, 0.2084, 0.8049], ["O", 0.0035, 0.3724, 0.8815], ["Ta", 0.1409, 0.9699, 0.934], ["O", 0.0406, 0.0008, 0.9617], ["O", 0.8214, 0.6329, 0.7392], ["Ta", 0.6606, 0.6632, 0.9355], ["O", 0.9698, 0.4832, 0.7414], ["O", 0.4959, 0.522, 0.9601], ["O", 0.2115, 0.3227, 0.6389]]}, "definitions": "The barrier for holes is the channel's valence edge less the insulator's, and that for electrons is the insulator's conduction edge less the channel's. By our own rule, the glass's valence edge passes over one filled level for every 20 anions, which in oxides usually puts it 0.2 to 0.7 eV under the highest, and with nitrogen can put it further. Its conduction edge passes over up to as many empty levels that are spread over fewer than ten atoms.", "run_times": ["r²SCAN and HSE06 on the channel's crystal (4 atoms): 11 s on 16 vCPUs (Intel Xeon).", "melt, quench and vibrations of the glass with PET-MAD, 6 runs (97 atoms): 2,061 to 2,220 s each on 4 vCPUs (AMD EPYC).", "r²SCAN relaxation of the glass in the DFT code, 6 runs (97 atoms): 237 to 556 s each on 16 vCPUs (AMD EPYC, Intel Xeon).", "levels of the glass in the DFT code, once with HSE06 and twice with dielectric-dependent PBE0, 6 runs (97 atoms): 220 to 418 s each on 16 vCPUs (AMD EPYC, Intel Xeon).", "melt and quench of the insulator on the channel with PET-MAD, 10 runs (281 atoms): 692 to 2,181 s each on 16 vCPUs (AMD EPYC, Intel Xeon).", "r²SCAN relaxation of the stack in the DFT code, 10 runs (371 atoms): 434 to 708 s each on 16 vCPUs (AMD EPYC, Intel Xeon)."]}